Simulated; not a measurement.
{"formula": "Mg3CdTe4", "space_group": "P-43m", "property": "a dopant's or impurity's charge states, levels and formation energy", "of": {"defect": "Br on Te's site"}, "series": ["Guests on Te's site in Mg3CdTe4 (P-43m)", "Br on Te's site in different crystals"], "results": {"r²SCAN+rVV10": {"method": {"name": "r²SCAN+rVV10 supercell at one k-point, searched from several starting structures in PBEsol, corrected for its size, and set against HSE06's band edges, with the energies of the states that are stable or nearly so from a larger supercell of 96 atoms", "program": "VASP 6.6.1 for the supercells and the alignment of the band edges, and our DFT code for the host's permittivities, gap in HSE06 and competing phases, with our own scripts for the search, the relaxations and the size correction", "known_error": "As it's run here, 16 levels of single donors were 0.12 eV from measured ones on average, or 39% of their mean depth. It gave no value for 4 more, which may be the harder ones. The tests of the method as it's run here weren't blind: the calculation, and our rules for which values count, were refined after results on those cases had been seen, though nothing was fitted to them. With earlier builds and no larger supercell, a blind test missed our pass mark on 20 donors, whose depths were 0.15 eV from measured ones on average (75% of the mean depth). Formation energies were checked only for 8 interstitial 3d metals in Si, and were 0.43 eV (16%) from measured ones on average, and mostly too low.", "formation_energies": "They are VASP's, all lowered by 0.01 eV, which is our DFT code's difference from it on single points at a charge of +1, each with its own elements. That is because VASP's PAW files here are lighter."}, "values": {"host_band_gap_in_HSE06_eV": 2.75, "stable_charges": null, "transition_levels": [{"charges": "+1/0", "above_valence_band_eV": null, "below_conduction_band_eV": null}, {"charges": "0/-1", "above_valence_band_eV": null, "below_conduction_band_eV": null}], "formation_energy_with_fermi_level_at_valence_band_top_eV": {"+1": -0.69, "0": null, "-1": 4.16}, "formation_energy_with_fermi_level_in_mid_gap_eV": null, "growth_for_these_energies": {"favours_the_defect": "most", "chemical_potentials_from_elements_at_0_K_eV": {"Br": -2.05, "Te": -1.03}, "in_equilibrium_with": ["elemental Cd", "solid CdTe from the Materials Project", "solid MgTe from the Materials Project", "solid MgBr₂ from the Materials Project"]}, "unpaired_electrons": {"+1": 0, "0": 1, "-1": 0}}, "bader_charges": {"method": "Bader's partition of r²SCAN+rVV10's density in our DFT code, on VASP's structures and spins, in units of e. They are usually much smaller than formal charges.", "by_the_cell's_charge": {"+1": {"guest": -0.91, "atom_that_it_replaces": -1.36, "nearest_neighbours": [{"element": "Mg", "count": 3, "mean_charge": 1.62, "in_the_perfect_crystal": 1.6}]}, "−1": {"guest": -0.93, "atom_that_it_replaces": -1.36, "nearest_neighbours": [{"element": "Mg", "count": 3, "mean_charge": 1.6, "in_the_perfect_crystal": 1.6}]}}}, "second_code": {"method": "Our DFT code repeated the stable states in r²SCAN+rVV10 as single points on VASP's structures and spins, with its own PAW files and its own energies of the elements. It then searched each for a lower electronic state, with the spin free and the atoms held. The structures, the band edges, any change in a larger supercell and any hydrogen-like estimate are taken from the first calculation, so those aren't checked. For a localised carrier only the closed shell at its structure was repeated, since its energy is taken from that.", "search_by_charge": {"+1": "It found no state more than 0.05 eV lower.", "−1": "It found no state more than 0.05 eV lower."}}}, "HSE06": {"method": {"name": "HSE06 supercell at one k-point, with the atoms relaxed from where r²SCAN+rVV10 left them after a search in PBEsol, and corrected for its size, with r²SCAN+rVV10's changes of energy in a larger supercell of 96 atoms", "program": "Our DFT code, after the semilocal runs in VASP 6.6.1, with our own scripts for the search, the relaxations and the size correction", "known_error": "As it's run here, 19 levels of single donors were 0.10 eV from measured ones on average, or 32% of their mean depth. It gave no value for 1 more, which may be the harder ones. The tests of the method as it's run here weren't blind: the calculation, and our rules for which values count, were refined after results on those cases had been seen, though nothing was fitted to them. With an earlier build of VASP, no larger supercell and the atoms held, a blind test missed our pass mark on 20 donors, whose depths were 0.13 eV from measured ones on average (59% of the mean depth)."}, "values": {"host_band_gap_eV": 2.75, "stable_charges": null, "transition_levels": [{"charges": "+1/-1", "above_valence_band_eV": null, "below_conduction_band_eV": null}]}}, "DD-RSH-CAM": {"method": {"name": "DD-RSH-CAM supercell at one k-point, with the atoms relaxed from where r²SCAN+rVV10 left them after a search in PBEsol, and corrected for its size, with r²SCAN+rVV10's changes of energy in a larger supercell of 96 atoms", "program": "Our DFT code, after the semilocal runs in VASP 6.6.1, with our own scripts for the search, the relaxations and the size correction", "known_error": "As it's run here, 20 levels of single donors were 0.15 eV from measured ones on average, or 50% of their mean depth, and mostly too deep. The tests of the method as it's run here weren't blind: the calculation, and our rules for which values count, were refined after results on those cases had been seen, though nothing was fitted to them. With an earlier build of VASP, no larger supercell and the atoms held, a blind test missed our pass mark on 17 donors, whose depths were 0.19 eV from measured ones on average (79% of the mean depth)."}, "values": {"host_band_gap_eV": 3.36, "stable_charges": [1, -1], "transition_levels": [{"charges": "+1/-1", "above_valence_band_eV": 2.83, "below_conduction_band_eV": 0.53}]}}}, "agreement": "This defect has settled charges or levels only in DD-RSH-CAM, so no other functional confirms them.", "explaining_quantities": {"about": "These are for the first supercell, and the charges that came out stable, except those whose energy is only an estimate. Each functional relaxes from the last one's structure, and stops once it's predicted to gain under 8 meV more (16 in r²SCAN, after its first step), so distances may be a few hundredths of an Å off its own minimum, or still the last one's. One k-point can split bonds that should be equal, by as much as 6% for a soft centre in a narrow gap, and so a splitting of that size doesn't show a real distortion. A guest's move off its site may be false too. Orbitals are Kohn–Sham ones at the supercell's one k-point, which misses the band edges, and count from that functional's own valence-band top with no correction for the cell's charge, so they aren't transition levels. The nearest atoms needn't all be bonded.", "host_band_edges_on_r²SCAN+rVV10's_structure_with_the_mean_potentials_aligned": {"r²SCAN+rVV10": {"valence_band_top_eV": 0.0, "conduction_band_bottom_eV": 2.4}, "HSE06": {"valence_band_top_eV": -0.29, "conduction_band_bottom_eV": 2.46}}, "host_static_permittivity_in_r²SCAN_principal_values": [7.9, 7.9, 7.9], "r²SCAN+rVV10": {"moments_and_shares": "within VASP's atomic spheres", "nearest_atoms_of_the_replaced_atom_Å": {"Mg": [2.78, 2.79, 2.79], "Cd": [2.83]}, "by_charge": {"+1": {"is_settled": false, "no_atom_moved_in_this_functional": true, "nearest_atoms_Å": {"Mg": [2.74, 2.75, 2.75], "Cd": [3.41]}, "guest_off_its_site_Å": 0.09, "largest_move_of_a_host_atom_Å": 0.49, "the_cell's_moment_μB": 0, "highest_filled_orbital": {"eV": -0.32, "percent_on_the_guest": 0}, "lowest_empty_orbital": {"eV": 2.93, "percent_on_the_guest": 4}}, "0": {"is_settled": false, "nearest_atoms_Å": {"Mg": [2.69, 2.69, 2.69], "Cd": [3.37]}, "guest_off_its_site_Å": 0.69, "largest_move_of_a_host_atom_Å": 0.16, "percent_of_the_trapped_carrier_on_the_guest": 9}, "-1": {"is_settled": false, "no_atom_moved_in_this_functional": true, "nearest_atoms_Å": {"Mg": [2.58, 2.58, 3.11], "Cd": [3.36]}, "guest_off_its_site_Å": 0.85, "largest_move_of_a_host_atom_Å": 1.62, "the_cell's_moment_μB": 0, "highest_filled_orbital": {"eV": 1.32, "percent_on_the_guest": 8}, "lowest_empty_orbital": {"eV": 3.14, "percent_on_the_guest": 1}}}}, "HSE06": {"moments_and_shares": "Hirshfeld's and Voronoi's, in our DFT code", "nearest_atoms_of_the_replaced_atom_Å": {"Mg": [2.78, 2.79, 2.79], "Cd": [2.83]}, "by_charge": {"+1": {"is_settled": false, "no_atom_moved_in_this_functional": true, "nearest_atoms_Å": {"Mg": [2.74, 2.75, 2.75], "Cd": [3.41]}, "guest_off_its_site_Å": 0.09, "largest_move_of_a_host_atom_Å": 0.49, "the_cell's_moment_μB": 0, "highest_filled_orbital": {"eV": -0.34, "percent_on_the_guest": 0}, "lowest_empty_orbital": {"eV": 3.38, "percent_on_the_guest": 6}}, "-1": {"is_settled": false, "nearest_atoms_Å": {"Mg": [2.57, 2.58, 3.15], "Cd": [3.36]}, "guest_off_its_site_Å": 0.87, "largest_move_of_a_host_atom_Å": 1.6, "the_cell's_moment_μB": 0, "highest_filled_orbital": {"eV": 1.37, "percent_on_the_guest": 6}, "lowest_empty_orbital": {"eV": 3.59, "percent_on_the_guest": 2}}}}, "DD-RSH-CAM": {"moments_and_shares": "Hirshfeld's and Voronoi's, in our DFT code", "nearest_atoms_of_the_replaced_atom_Å": {"Mg": [2.78, 2.78, 2.78], "Cd": [2.84]}, "by_charge": {"+1": {"no_atom_moved_in_this_functional": true, "nearest_atoms_Å": {"Mg": [2.74, 2.75, 2.75], "Cd": [3.42]}, "guest_off_its_site_Å": 0.09, "largest_move_of_a_host_atom_Å": 0.49, "the_cell's_moment_μB": 0, "highest_filled_orbital": {"eV": -0.35, "percent_on_the_guest": 0}, "lowest_empty_orbital": {"eV": 3.98, "percent_on_the_guest": 8}}, "-1": {"nearest_atoms_Å": {"Mg": [2.57, 2.57, 3.16], "Cd": [3.36]}, "guest_off_its_site_Å": 0.87, "largest_move_of_a_host_atom_Å": 1.57, "the_cell's_moment_μB": 0, "highest_filled_orbital": {"eV": 1.51, "percent_on_the_guest": 6}, "lowest_empty_orbital": {"eV": 4.22, "percent_on_the_guest": 2}}}}}, "structure": {"host": {"relaxed_in": "r²SCAN+rVV10", "relaxed_by": "our DFT code", "cell": {"a": 6.458}, "sites": [["Mg", "3c", 0, 0.5, 0.5], ["Cd", "1a", 0, 0, 0], ["Te", "4e", 0.2529, 0.2529, 0.2529]], "starting_structure": "an ordered model of a disordered alloy, made by putting other elements into a structure from the Materials Project or the Crystallography Open Database and relaxing it with the learned potential PET-OMat"}, "defect_in_r²SCAN+rVV10": {"supercell_vectors_Å": [[6.458, -6.458, 6.458], [6.458, -6.458, -6.458], [6.458, 12.917, 0.0]], "the_16_nearest_atoms_from_the_guest_by_charge_Å": {"+1, not settled": [["Mg", 1.57, -1.65, 1.54], ["Mg", -1.67, 1.56, 1.54], ["Mg", 1.56, 1.56, -1.64], ["Cd", -1.98, -1.96, -1.98], ["Te", -0.03, 3.12, 3.11], ["Te", 3.13, -0.01, 3.12], ["Te", 3.14, 3.13, -0.01], ["Te", -0.05, -3.27, 3.09], ["Te", 3.1, -0.06, -3.27], ["Te", -3.29, -0.06, 3.1], ["Te", -0.05, 3.12, -3.27], ["Te", 3.12, -3.29, -0.06], ["Te", -3.3, 3.13, -0.06], ["Te", -3.34, -3.32, 0.0], ["Te", 0.0, -3.34, -3.34], ["Te", -3.35, 0.02, -3.35]], "0, not settled": [["Mg", 1.25, 1.25, -2.02], ["Mg", -2.03, 1.25, 1.25], ["Mg", 1.26, -2.03, 1.25], ["Cd", -1.94, -1.94, -1.96], ["Te", -0.38, 2.82, 2.83], ["Te", 2.84, -0.4, 2.82], ["Te", 2.83, 2.83, -0.4], ["Te", -0.41, -3.64, 2.74], ["Te", -3.63, -0.43, 2.75], ["Te", -3.65, 2.75, -0.43], ["Te", -0.41, 2.74, -3.66], ["Te", 2.75, -0.42, -3.65], ["Te", 2.76, -3.64, -0.43], ["Mg", 4.44, 1.2, 1.2], ["Mg", 1.21, 1.19, 4.44], ["Mg", 1.22, 4.44, 1.21]], "-1, not settled": [["Mg", -1.84, 1.49, 1.03], ["Mg", 1.47, -1.85, 1.04], ["Mg", 1.12, 1.18, -2.65], ["Cd", -0.8, -0.72, -3.18], ["Te", 3.06, -0.13, 2.51], ["Te", -0.14, 3.12, 2.49], ["Te", 2.82, 2.87, -0.94], ["Te", -0.23, -3.49, 2.45], ["Te", -3.48, -0.18, 2.46], ["Te", 2.91, -3.35, -0.81], ["Te", -3.31, 2.96, -0.83], ["Mg", 1.41, 1.45, 4.1], ["Te", -3.22, -3.17, -0.99], ["Cd", -1.8, -1.78, 4.08], ["Mg", 4.55, 1.47, 0.76], ["Mg", 1.45, 4.63, 0.75]]}}}, "notes": {"on all the methods": ["Charges from +1 to −1 were calculated, in a supercell of 48 atoms whose images lie 11.2 Å apart. There, at one mean-value k-point, away from Γ, VASP relaxed 44 defect structures with PBEsol, and then, with r²SCAN+rVV10, the best at each charge that the defect held. A relaxation stops, often at its first step in the second functional, once it is predicted to gain under 4 meV more in the first or 8 meV in the second (16 after its first step), and that gain is counted. One that runs out of steps may have up to 50 meV left. The size correction (after Kumagai and Oba) uses a static permittivity of 7.9. Of the structures in PBEsol, 28 began from random distortions, at charges of +1, 0 and −1. Where PBEsol left other forms near the best there, the lowest few were relaxed in r²SCAN+rVV10 too. Last, three in PBEsol began from the best structure of a nearby charge. That stage, with its finds carried to nearby charges, lowered the first supercell's own state by 0.06 eV at 0.", "Only the nearest neighbours are listed, so longer bonds may be left out.", "Every value leaves out spin–orbit coupling, which in r²SCAN+rVV10 narrows the host's gap by 0.26 eV (11%).", "The host was relaxed with its symmetry kept. On a coarser k-mesh that both codes took, VASP's gap with the supercell's PAW files differs from our DFT code's in HSE06 by −0.081 eV (−3.0%), and in DD-RSH-CAM by −0.085 eV (−2.5%). The conduction-band bottom is set by our DFT code's gap, so depths below it from VASP's cells would change by as much against VASP's own.", "DD-RSH-CAM's share of exact exchange comes from the electronic permittivity in r²SCAN, and wasn't made self-consistent. Fitted to the screening in the random-phase approximation on r²SCAN's bands, its inverse range is 1.11 Å⁻¹.", "The search can still miss a lower structure. In 91 settled defects of a random sample, twelve further random starting structures at each charge that they held lowered the least energy at some Fermi level by over 0.1 eV in 11, in r²SCAN's first supercell. The median of those falls was 0.4 eV (17% of the gap), and the largest 1.9 eV. Counting unstable charges too, 27 of 424 states fell by over 0.1 eV. This record's values include no such further random structures.", "At a charge of 0, the stage with random starts replaced the search's earlier state, for a gain of under 0.5 eV. That earlier state didn't go on to any larger supercell or hybrid, where it could be the lower. ", "To scale any error here, 0.1 eV is 3.6% of this crystal's gap in HSE06. The tests and other runs of ours that the methods' notes cite mostly used earlier builds of the programs."], "on r²SCAN+rVV10": ["Aligned by the mean electrostatic potential, HSE06's valence-band top lies 0.29 eV below r²SCAN+rVV10's, and its conduction-band bottom 0.06 eV above r²SCAN+rVV10's, whose gap is 2.40 eV with the supercell's settings. Unless it is said below, a deep level stays put while those edges move, so its depth changes by that edge's shift.", "With r²SCAN+rVV10, VASP also relaxed the states that are stable or nearly so in a larger supercell, of 96 atoms whose images lie 15.8 Å apart, and corrected them likewise. That changed their energies by +0.01 eV at +1, −0.02 eV at 0, −0.02 eV at 0 with the electron trapped and +0.03 eV at −1. The results include those changes, while the structures and the relaxation that follows a capture are the first cell's. Any other charge takes the change of the nearest one that was repeated without a trapped carrier. Counting from the valence-band top, the first cell alone gave (+1/0) at 2.36 eV; (0/−1) at 2.47 eV. Not all of that is settled.", "At a charge of +1, it has 3 Mg at 2.75 Å, where Te had 3 Mg at 2.79 Å and 1 Cd at 2.83 Å (of which 1 Cd is now 3.41 Å away). At a charge of −1, it has 3 Mg at 2.58 to 3.11 Å, where Te had 3 Mg at 2.79 Å and 1 Cd at 2.83 Å (of which 1 Cd is now 3.36 Å away), and lies 0.8 Å off the site, and one Cd atom has moved 1.6 Å off its site. At a charge of 0 the defect has the localised electron. 45% of its orbital is on one Cd, with 33% in all on three Te and 9% on one Br nearby. The Cd's 3 bonds to Te, of 2.77 Å, lengthen by 0.16 Å. The Cd moves 0.71 Å relative to those neighbours.", "These energies put the crystal 1 meV per atom above its competing phases of other formulas, which is within the functional's error, so it is taken as level with them, which narrows the chemical potentials' range or fixes them.", "The following capture's numbers are only for information, and aren't settled, since the energy of one of its two charges isn't. At a charge of 0 the defect can capture a hole from the valence-band top, which frees 2.33 eV. The atoms then move, by 9.2 amu^½ Å in mass-weighted distance, and give 0.69 eV to phonons, so the emission peaks at 1.64 eV. Of that relaxation, 0.09 eV is the correction for the cell's size, mostly for the ions' polarisation beyond it. The motion and its forces are only those within the cell. By the forces that set off that motion, the phonons' mean energy is 15 meV, and so the Huang–Rhys factor is 46. That makes the band 0.24 eV wide at half its height in the cold, and 0.45 eV at 300 K. The two states' parabolas cross 0.98 eV up, which is the classical barrier to capture without light. Any error in HSE06's gap passes into these energies.", "At a charge of 0 the electron is loosely trapped. In our tests such ones came out up to 1.1 eV deeper than in HSE06, so that charge's energy and levels aren't settled. That charge may be the lowest in mid-gap, so the energy there isn't settled.", "These numbers aren't settled, and are only for information. The charges that came out stable are +1, 0 and −1. With the Fermi level at the valence-band top, the formation energy came out at 1.64 eV at a charge of 0. A localised carrier's energy is from an orbital of the distorted cell without it, and moves with its band edge from r²SCAN to HSE06. Counted from the valence-band top, the runs put the level (+1/0) at 2.33 eV and the level (0/−1) at 2.52 eV. In mid-gap the formation energy came out at 0.68 eV.", "Br₂ is taken as no richer than at 1000 K and 1 bar, and all else is at 0 K. With the Fermi level less than 0.69 eV above the valence-band top its energy is below zero, so it would form until it had pushed the Fermi level back.", "HSE06 often makes so wide a gap too narrow, by a few tenths of an eV or, in the widest, by over 2 eV, so levels may lie further from one edge or both than is given, and one just inside the true gap may be missed. The edges' error also passes into the formation energies of charged states, and of those with a shallow or localised carrier.", "The chemical potentials rest on energies at 0 K in r²SCAN+rVV10, by our DFT code, of the elements, the host and any competing phases, each relaxed within its symmetry and searched for lower magnetic states in small cells. Those phases were picked from lists of known and predicted crystals by earlier calculations and learned potentials' estimates, so one may have been missed. Unmeasured cells that seem to be only the host with a little of the guest weren't counted."], "on HSE06": ["Our DFT code then relaxed the perfect cell and four of the defect's structures in HSE06, on the same lattice but without dispersion forces. The perfect cell's atoms hardly moved. The valence-band top and the gap of 2.75 eV are HSE06's by our DFT code for the crystal's own cell, whose atoms were relaxed likewise, but on a k-mesh and with its symmetry kept. That hardly changed the gap.", "At each structure's end our DFT code searched for a lower electronic state, with the net spin free. The atoms were held in that search, so it can miss a state that is lower only once they have moved. For the states that count it found none more than 0.03 eV lower.", "With r²SCAN+rVV10, VASP also relaxed the states that are stable or nearly so in a larger supercell, of 96 atoms whose images lie 15.8 Å apart, and corrected them likewise. That changed their energies by +0.01 eV at +1, −0.02 eV at 0 and +0.03 eV at −1. HSE06 wasn't run in that cell, and its energies at those charges are given the same changes. Any other charge takes the change of the nearest one that was repeated without a trapped carrier. Where its own electron is spread and not trapped, that state takes the change of the one without it.", "As the Fermi level rises through the gap, the defect's charge seems to go from +1 to −1. (+1/−1) isn't settled: at a charge of 0, the study in r²SCAN, with self-interaction taken out, traps its electron, and the hybrid binds it less than that study does, and by under 0.6 eV if at all, starting from a structure from that study. Whatever that state's energy, the charges +1 and −1 cross 2.46 eV above the valence-band top and 0.30 eV below the conduction-band bottom, so the donor level is at least that deep. The charge of −1 may not be stable at all, since the state at a charge of 0 may lie lower.", "Counting from the valence-band top, the study from r²SCAN+rVV10's energies, in the same gap, has (+1/0) at 2.33 eV; (0/−1) at 2.52 eV. That study's energy at a charge of 0 isn't plain r²SCAN's, whose self-interaction tends to spread a carrier. The trapped electron's energy is taken from its orbital, as calculated in the same structure without that carrier. Not all of that study's levels are settled.", "At a charge of +1, it has 3 Mg at 2.75 Å, where Te had 3 Mg at 2.79 Å and 1 Cd at 2.83 Å (of which 1 Cd is now 3.41 Å away). At a charge of −1, it has 2 Mg at 2.57 Å, where Te had 3 Mg at 2.79 Å and 1 Cd at 2.83 Å (of which 1 Mg is now 3.15 Å away and 1 Cd is now 3.36 Å away), and lies 0.9 Å off the site, and one Cd atom has moved 1.6 Å off its site.", "The defect's own relaxation in HSE06 gained 0.00 eV at +1 and 0.01 eV at −1. With self-interaction taken out, the study in r²SCAN traps an electron 0.42 eV from the conduction-band bottom, at a charge of 0. Methods can differ by half an eV or more on such a carrier, even on one structure.", "These further numbers aren't settled. A state at a charge of 0 isn't counted, since a carrier is bound less than in r²SCAN with its self-interaction taken out. If it is counted, then by HSE06's own states, at +1, 0 and −1, the metastable (+1/0) lies 0.09 eV below the conduction-band bottom.", "HSE06 often makes so wide a gap too narrow, by a few tenths of an eV or, in the widest, by over 2 eV, so levels may lie further from one edge or both than is given, and one just inside the true gap may be missed."], "on DD-RSH-CAM": ["Our DFT code then relaxed the perfect cell and four of the defect's structures in DD-RSH-CAM, on the same lattice but without dispersion forces. The perfect cell's atoms moved by up to 0.01 Å, which gained 0.00 eV, and the defect's structures were given the same moves beforehand. The valence-band top and the gap of 3.36 eV are DD-RSH-CAM's by our DFT code for the crystal's own cell, whose atoms were relaxed likewise, but on a k-mesh and with its symmetry kept. That narrowed the gap by 0.01 eV. DD-RSH-CAM's share of exact exchange falls from 100% at short range to 18% at long range, which is the inverse of the crystal's electronic permittivity, and is half way between at 0.4 Å.", "At each structure's end our DFT code searched for a lower electronic state, with the net spin free. The atoms were held in that search, so it can miss a state that is lower only once they have moved. For the states that count it found none more than 0.03 eV lower.", "With r²SCAN+rVV10, VASP also relaxed the states that are stable or nearly so in a larger supercell, of 96 atoms whose images lie 15.8 Å apart, and corrected them likewise. That changed their energies by +0.01 eV at +1, −0.02 eV at 0 and +0.03 eV at −1. DD-RSH-CAM wasn't run in that cell, and its energies at those charges are given the same changes. Any other charge takes the change of the nearest one that was repeated without a trapped carrier. Where its own electron is spread and not trapped, that state takes the change of the one without it.", "As the Fermi level rises through the gap, the defect's charge goes from +1 to −1. (+1/−1) lies 2.83 eV above the valence-band top and 0.53 eV below the conduction-band bottom. It takes more than one electron at once (negative U), and there the charge 0 lies 0.21 eV higher.", "Counting from the valence-band top, the study from r²SCAN+rVV10's energies, in HSE06's gap of 2.8 eV, has (+1/0) at 2.33 eV; (0/−1) at 2.52 eV. That puts (+1/0) 0.42 eV and (0/−1) 0.24 eV below HSE06's conduction-band bottom. That study's energy at a charge of 0 isn't plain r²SCAN's, whose self-interaction tends to spread a carrier. The trapped electron's energy is taken from its orbital, as calculated in the same structure without that carrier. Not all of that study's levels are settled.", "At a charge of +1, it has 3 Mg at 2.75 Å, where Te had 3 Mg at 2.78 Å and 1 Cd at 2.84 Å (of which 1 Cd is now 3.42 Å away). At a charge of −1, it has 2 Mg at 2.57 Å, where Te had 3 Mg at 2.78 Å and 1 Cd at 2.84 Å (of which 1 Mg is now 3.16 Å away and 1 Cd is now 3.36 Å away), and lies 0.9 Å off the site, and one Cd atom has moved 1.6 Å off its site.", "The defect's own relaxation in DD-RSH-CAM gained 0.00 eV at +1, 0.01 eV at 0 and 0.02 eV at −1. With self-interaction taken out, the study in r²SCAN traps an electron 0.42 eV from the conduction-band bottom, at a charge of 0. Methods can differ by half an eV or more on such a carrier, even on one structure.", "The following capture's numbers are only for information, and aren't settled, since one of its two states isn't counted as stable. At a charge of −1 the defect can capture a hole from the valence-band top, which frees 2.61 eV. The atoms then rearrange, by 30.8 amu^½ Å in mass-weighted distance, and give 0.75 eV to phonons, so the emission peaks at 1.86 eV. Of that relaxation, 0.08 eV is the correction for the cell's size, mostly for the ions' polarisation beyond it. The motion and its forces are only those within the cell. An atom moves by 1.5 Å or more, even to the nearest copy of the final structure. Any error in DD-RSH-CAM's gap passes into these energies. So this capture's relaxation probably includes a step from one well to another, which one pair of parabolas doesn't describe, and no phonon energy, Huang–Rhys factor, barrier or width is given. This capture is at the level (0/−1), 2.61 eV above the valence-band top and 0.74 eV below the conduction-band bottom. That isn't among the levels above, since the state at a charge of 0 misses being stable by 0.21 eV where it comes nearest. In that state, with one unpaired electron and 35% of the atoms' spin on one Cd, it has 3 Mg at 2.70 to 2.72 Å, where Te had 3 Mg at 2.78 Å and 1 Cd at 2.84 Å (of which 1 Cd is now 4.64 Å away), and one Cd atom has moved 1.6 Å away from the defect's site."]}, "run_times": ["HSE06 single point, with a search for lower states, in our DFT code (48 atoms): 160 s on 8 vCPUs (AMD EPYC).", "HSE06 relaxation, with a search for lower states, in our DFT code, 5 runs (48 atoms): 78 to 436 s each on 8 vCPUs (AMD EPYC, Intel Xeon).", "HSE06 band edges of the host in our DFT code (8 atoms): 6 s on 16 vCPUs (AMD EPYC).", "HSE06 relaxation of the host's own cell in our DFT code (8 atoms): 12 s on 8 vCPUs (Intel Xeon).", "HSE06 band edges of the host in our DFT code (8 atoms): 13 s on 8 vCPUs (Intel Xeon).", "DD-RSH-CAM single point, with a search for lower states, in our DFT code, 2 runs (48 atoms): 216 to 853 s each on 8 vCPUs (AMD EPYC, Intel Xeon).", "DD-RSH-CAM relaxation, with a search for lower states, in our DFT code, 5 runs (48 atoms): 153 to 633 s each on 8 vCPUs (AMD EPYC, Intel Xeon).", "DD-RSH-CAM band edges of the host in our DFT code (8 atoms): 9 s on 16 vCPUs (AMD EPYC).", "DD-RSH-CAM relaxation of the host's own cell in our DFT code (8 atoms): 51 s on 8 vCPUs (Intel Xeon).", "DD-RSH-CAM band edges of the host in our DFT code (8 atoms): 52 s on 8 vCPUs (Intel Xeon).", "HSE06 single point of a reference in our DFT code, 2 runs (3 to 4 atoms): 9 to 22 s each on 8 vCPUs (AMD EPYC).", "r²SCAN+rVV10 single point, with a search for lower states, in our DFT code, 4 runs (48 atoms): 49 to 113 s each on 8 vCPUs (AMD EPYC, Intel Xeon).", "r²SCAN+rVV10 single point of a reference in our DFT code, 2 runs (3 to 4 atoms): 3 to 12 s each on 8 vCPUs (AMD EPYC)."]}